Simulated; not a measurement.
{"formula": "Cs3AgCo2Br8", "space_group": "P-3m1", "property": "relaxed structure and formation energy", "method": {"name": "r²SCAN+U+rVV10 (U = 2.3 eV on Co)", "program": "dft", "known_error": "On oxides and halides with a U in our tests, it missed measured formation enthalpies by 0.03 eV per atom and volumes by 2% on average. Its competing phases and elements may have used any of our builds. Put on one zero, their energies agreed within 0.13 meV per atom in nine of ten, but about one magnetic run in fifty ended in another state."}, "notes": ["A learned potential took the relaxation's first steps, and DFT finished it. No distortion of lower symmetry was looked for, except any that an order of spins or orbitals brings, so the crystal may be unstable against one.", "The hull is built from a list of measured and predicted phases of these elements, in the same method. Most of those were relaxed by a learned potential and then loosely by DFT, which in a few left the potential's cell as it was.", "The energies of the metals with a U, and of O₂, F₂ and Cl₂, each have a shift that is fitted to measured formation enthalpies.", "A label such as Cs1 counts that element's sites, in the structure's order.", "The formation energy is relative to bcc Cs, fcc Ag, Co's fitted energy and solid Br₂.", "Our list of phases has no other structure of this formula, so none was compared.", "Its gap is called direct or indirect in the zone of the magnetic cell, which is twice as large as the crystal's primitive cell and folds its bands.", "In our tests on five chlorides and bromides, the gap in r²SCAN with a U was up to 1.5 eV too narrow.", "r²SCAN+U+rVV10 can choose the wrong magnetic order, or give one to a crystal that really has none."], "caution": "Some of these results are doubtful; see the notes after them.", "structure": {"cell": {"a": 7.566, "c": 9.86}, "sites": [["Cs", "1a", 0, 0, 0], ["Cs", "2d", "1/3", "2/3", 0.3746], ["Ag", "1b", 0, 0, 0.5], ["Co", "2d", "1/3", "2/3", 0.7849], ["Br", "2d", "1/3", "2/3", 0.0244], ["Br", "6i", 0.1641, 0.8359, 0.6864]], "relaxed_in": "r²SCAN+U+rVV10 (U = 2.3 eV on Co)", "before_relaxation": {"source": "a calculated one from the Alexandria database", "space_group": "P-3m1", "cell": {"a": 7.768, "c": 10.08}, "sites": [["Cs", "1a", 0, 0, 0], ["Cs", "2d", "1/3", "2/3", 0.3585], ["Ag", "1b", 0, 0, 0.5], ["Co", "2d", "1/3", "2/3", 0.7699], ["Br", "2d", "1/3", "2/3", 0.003], ["Br", "6i", 0.166, 0.834, 0.6825]]}}, "values": {"formation_energy_eV_per_atom": -1.245, "energy_above_hull_meV_per_atom": 31, "band_gap_eV": 2.57, "gap_is_direct": false, "least_direct_gap_eV": 2.59, "density_g_per_cm3": 4.29, "volume_Å3_per_atom": 34.92, "magnetic_order": "antiferromagnetic", "kind_of_order_is_decided_in_this_method": true, "net_moment_μB_per_formula_unit": 0.0, "dimensions_of_bonding": 3, "is_polar": false, "nearest_neighbours_Å": {"Co–Br": 2.36, "Ag–Br": 2.83, "Cs–Br": 3.45}, "neighbours": {"Cs1": "12 Br (6 at 3.77 and 6 at 4.38 Å) [distorted CsBr₁₂ icosahedron]", "Cs2": "10 Br (1 at 3.45, 3 at 3.79 and 6 at 3.83 Å)", "Ag": "6 Br at 2.83 Å [AgBr₆ octahedron, angles 82 to 98°]", "Co": "4 Br (1 at 2.36 and 3 at 2.42 Å) [CoBr₄ tetrahedron, angles 105 to 114°]", "Br1": "1 Co at 2.36 Å and 4 Cs (1 at 3.45 and 3 at 4.38 Å)", "Br2": "1 Co at 2.42 Å, 1 Ag at 2.83 Å (Co–Br–Ag 163°) and 4 Cs (1 at 3.77, 1 at 3.79 and 2 at 3.83 Å)"}, "lowest_mixture_of_other_formulas": [{"formula": "Cs2CoBr4", "space_group": "Pnma", "share_of_atoms": 0.5, "formation_energy_eV_per_atom": -1.516, "structure_is_from": "the Materials Project"}, {"formula": "CsCoBr3", "space_group": "P6_3/mmc", "share_of_atoms": 0.357, "formation_energy_eV_per_atom": -1.277, "structure_is_by_analogy": true}, {"formula": "AgBr", "space_group": "Fm-3m", "share_of_atoms": 0.143, "formation_energy_eV_per_atom": -0.436, "structure_is_from": "the Materials Project"}], "energy_above_that_mixture_meV_per_atom": 31}, "notes_on_the_results": {"notes": ["Through its 6 Br, Ag shares corners with 6 Co. Through its 4 Br, Co shares corners with 3 Ag. That count leaves out Cs.", "Occupations of the d shells' natural orbitals, out of 1 for each spin, with U = 2.3 eV on Co: Co, majority 1.00 × 5 and minority 0.99 × 2, 0.13, 0.12 × 2.", "The electrons with a U may settle in several states, and this is the lowest that a search found in this cell."]}, "run_times": {"relaxation_and_ground_state": ["The learned potential PET-OMat, first guess at the structure, which DFT may not use (14 atoms): 6 s on 4 vCPUs (AMD EPYC).", "r²SCAN+U+rVV10 single point, 10 runs: from 9 s (14 atoms, 18 k-points, light settings) to 27 s (28 atoms, 9 k-points, spin-polarised, light settings) on 4 vCPUs (Intel Xeon), summing to 3.2 min.", "r²SCAN+U+rVV10 single point, 10 runs (spin-polarised): from 10 s (28 atoms, 18 k-points, light settings) to 87 s (28 atoms, 72 k-points) on 16 vCPUs, summing to 5.2 min.", "r²SCAN+U+rVV10 search for the lowest filling of the orbitals, 2 runs (spin-polarised, light settings): 60 s (28 atoms, 4 k-points) and 2.0 min (14 atoms, 9 k-points) on 4 vCPUs (Intel Xeon).", "r²SCAN+U+rVV10 relaxation (14 atoms, 18 k-points, spin-polarised, 6 steps): 8 s on 16 vCPUs (AMD EPYC).", "r²SCAN+U+rVV10 single point with band energies, 2 runs (28 atoms, 72 k-points, spin-polarised): 1.9 min (bands at 20 k-points) and 4.0 min (bands at 58 k-points) on 16 vCPUs (Intel Xeon).", "Together these used 3.4 vCPU-hours."]}}